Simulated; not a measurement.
{"series": "Core levels after adsorption of BrF3 on the metals, nitrides and oxides that meet in selective deposition", "what_changes": "the surface", "about": "These values are gathered from the members' own records, and the series may have further members that aren't given here. A pair of members is compared in the methods that have both. The methods disagree on it if two put it in opposite orders, each by more than any stated margin, and it's otherwise too close to tell if one is within that margin. Signs are counted likewise. A percentage is null where the mean size is within the margin. Agreement between methods doesn't show that they're right.", "quantities": [{"quantity": "Br 3d5/2 binding energy from the clean face's vacuum level, in eV", "methods_and_checks": ["Plane-wave PAW DFT in VASP 6.6.1, as the difference of total energies with and without a core hole, corrected on a surface for the hole's periodic images. Each functional takes the same structure, which r²SCAN+rVV10 in our DFT code relaxed, mostly from a learned potential's proposal. Each element's binding energies are tied to one measured line, so the functionals' agreement on their size shows little, and it's their changes between members that test them. The runs have a frozen core, and on our test molecules r²SCAN's 2p shifts of Al, Si, P and S were on average 6 to 7% larger than all-electron PySCF's, by up to 0.6 eV, and some metals' were off by as large a share or more. A small shift whose initial- and final-state parts nearly cancel can be off by a larger one. A member with unlike atoms of an element gives the sort that its note names. Unless the quantity names an element, that atom can be of another element from one member to the next, as the one that binds comes first. Outside metals each face has its own zero, its vacuum level, so a change of binding energy between faces includes that of their potentials, and spectra wouldn't show it as it stands. Members can differ in their site and coverage, and their own records have the known errors."], "members": [{"member": "hydroxylated α-Al₂O₃(0001), with 15.3 bridging OH per nm²", "note": "3d5/2 of Br in BrF3, bonded to 3 F, and to O of the surface; its own record has a doubt; its sort is unchecked against measurements. Its energy was slow to settle, probably as electrons drifted into a level that the hole pulls down, so every functional's value may include some or all of that transfer. Its values, but for PBEsol's, are from a second start, which stops sooner, with less transfer of electrons, and where a transfer is real the first may be the better.", "r²SCAN": 78.1, "HSE06": 78.62, "PBEsol": 77.78}, {"member": "α-cristobalite SiO₂(101) with 4.9 single silanols per nm²", "note": "3d5/2 of Br in BrF3 (which has no bond to the surface), bonded to 3 F; its own record has a doubt; its sort is unchecked against measurements. Its energy was slow to settle, probably as electrons drifted into a level that the hole pulls down, so every functional's value may include some or all of that transfer. Its values, but for PBEsol's, are from a second start, which stops sooner, with less transfer of electrons, and where a transfer is real the first may be the better.", "HSE06": 81.03, "PBEsol": 80.26}]}, {"quantity": "shift from free BrF3's Br bonded to 3 F, in eV", "methods_and_checks": ["Plane-wave PAW DFT in VASP 6.6.1, as the difference of total energies with and without a core hole, corrected on a surface for the hole's periodic images. Each functional takes the same structure, which r²SCAN+rVV10 in our DFT code relaxed, mostly from a learned potential's proposal. Each element's binding energies are tied to one measured line, so the functionals' agreement on their size shows little, and it's their changes between members that test them. The runs have a frozen core, and on our test molecules r²SCAN's 2p shifts of Al, Si, P and S were on average 6 to 7% larger than all-electron PySCF's, by up to 0.6 eV, and some metals' were off by as large a share or more. A small shift whose initial- and final-state parts nearly cancel can be off by a larger one. A member with unlike atoms of an element gives the sort that its note names. Unless the quantity names an element, that atom can be of another element from one member to the next, as the one that binds comes first. Outside metals each face has its own zero, its vacuum level, so a change of binding energy between faces includes that of their potentials, and spectra wouldn't show it as it stands. Members can differ in their site and coverage, and their own records have the known errors."], "members": [{"member": "hydroxylated α-Al₂O₃(0001), with 15.3 bridging OH per nm²", "note": "3d5/2 of Br in BrF3, bonded to 3 F, and to O of the surface; counted from free BrF3's Br bonded to 3 F; its own record has a doubt; its sort is unchecked against measurements. Its energy was slow to settle, probably as electrons drifted into a level that the hole pulls down, so every functional's value may include some or all of that transfer. Its values, but for PBEsol's, are from a second start, which stops sooner, with less transfer of electrons, and where a transfer is real the first may be the better.", "r²SCAN": -3.95, "HSE06": -3.7, "PBEsol": -4.05}, {"member": "α-cristobalite SiO₂(101) with 4.9 single silanols per nm²", "note": "3d5/2 of Br in BrF3 (which has no bond to the surface), bonded to 3 F; counted from free BrF3's Br bonded to 3 F; its own record has a doubt; its sort is unchecked against measurements. Its energy was slow to settle, probably as electrons drifted into a level that the hole pulls down, so every functional's value may include some or all of that transfer. Its values, but for PBEsol's, are from a second start, which stops sooner, with less transfer of electrons, and where a transfer is real the first may be the better.", "HSE06": -1.29, "PBEsol": -1.56}]}, {"quantity": "F 1s binding energy from the clean face's vacuum level, in eV", "methods_and_checks": ["Plane-wave PAW DFT in VASP 6.6.1, as the difference of total energies with and without a core hole, corrected on a surface for the hole's periodic images. Each functional takes the same structure, which r²SCAN+rVV10 in our DFT code relaxed, mostly from a learned potential's proposal. Each element's binding energies are tied to one measured line, so the functionals' agreement on their size shows little, and it's their changes between members that test them. The runs have a frozen core, and on our test molecules r²SCAN's 2p shifts of Al, Si, P and S were on average 6 to 7% larger than all-electron PySCF's, by up to 0.6 eV, and some metals' were off by as large a share or more. A small shift whose initial- and final-state parts nearly cancel can be off by a larger one. A member with unlike atoms of an element gives the sort that its note names. Unless the quantity names an element, that atom can be of another element from one member to the next, as the one that binds comes first. Outside metals each face has its own zero, its vacuum level, so a change of binding energy between faces includes that of their potentials, and spectra wouldn't show it as it stands. Members can differ in their site and coverage, and their own records have the known errors."], "members": [{"member": "hydroxylated α-Al₂O₃(0001), with 15.3 bridging OH per nm²", "note": "1s of F in BrF3, bonded to Br; its own record has a doubt; its sort is unchecked against measurements. Its energy was slow to settle, probably as electrons drifted into a level that the hole pulls down, so every functional's value may include some or all of that transfer. Its values, but for PBEsol's, are from a second start, which stops sooner, with less transfer of electrons, and where a transfer is real the first may be the better.", "r²SCAN": 689.19, "HSE06": 689.14, "PBEsol": 689.2}, {"member": "α-cristobalite SiO₂(101) with 4.9 single silanols per nm²", "note": "1s of F in BrF3 (which has no bond to the surface), bonded to Br; the mean of 2 at 690.73 and 1 at 692.17 in r²SCAN; its own record has a doubt; its sort is unchecked against measurements. At least one line's energy was slow to settle, probably as electrons drifted into a level that the hole pulls down, so every functional's value may include some or all of that transfer. At least one line's values, but for PBEsol's, are from a second start, which stops sooner, with less transfer of electrons, and where a transfer is real the first may be the better.", "r²SCAN": 691.21, "HSE06": 691.19, "PBEsol": 691.2}], "agreement": {"margin": 0.1, "all methods": {"on_each_member's_sign": {"agree": 2, "disagree": 0}, "on_each_pair's_order": {"agree": 1, "disagree": 0}}, "HSE06 against r²SCAN": {"on_each_member's_sign": {"agree": 2, "disagree": 0}, "on_each_pair's_order": {"agree": 1, "disagree": 0}, "mean_difference": -0.035, "mean_absolute_difference_as_percent_of_the_mean_size": 0.0, "mean_absolute_difference_in_changes_between_members_as_percent_of_their_mean_size": 1.5}, "PBEsol against r²SCAN": {"on_each_member's_sign": {"agree": 2, "disagree": 0}, "on_each_pair's_order": {"agree": 1, "disagree": 0}, "mean_difference": 0.0, "mean_absolute_difference_as_percent_of_the_mean_size": 0.0, "mean_absolute_difference_in_changes_between_members_as_percent_of_their_mean_size": 1.0}}}, {"quantity": "shift from free BrF3's F bonded to Br, in eV", "methods_and_checks": ["Plane-wave PAW DFT in VASP 6.6.1, as the difference of total energies with and without a core hole, corrected on a surface for the hole's periodic images. Each functional takes the same structure, which r²SCAN+rVV10 in our DFT code relaxed, mostly from a learned potential's proposal. Each element's binding energies are tied to one measured line, so the functionals' agreement on their size shows little, and it's their changes between members that test them. The runs have a frozen core, and on our test molecules r²SCAN's 2p shifts of Al, Si, P and S were on average 6 to 7% larger than all-electron PySCF's, by up to 0.6 eV, and some metals' were off by as large a share or more. A small shift whose initial- and final-state parts nearly cancel can be off by a larger one. A member with unlike atoms of an element gives the sort that its note names. Unless the quantity names an element, that atom can be of another element from one member to the next, as the one that binds comes first. Outside metals each face has its own zero, its vacuum level, so a change of binding energy between faces includes that of their potentials, and spectra wouldn't show it as it stands. Members can differ in their site and coverage, and their own records have the known errors."], "members": [{"member": "hydroxylated α-Al₂O₃(0001), with 15.3 bridging OH per nm²", "note": "1s of F in BrF3, bonded to Br; counted from free BrF3's F bonded to Br (the mean of 3 such atoms, at 692.59 eV in r²SCAN, which lie from 691.93 to 693.90); its own record has a doubt; its sort is unchecked against measurements. Its energy was slow to settle, probably as electrons drifted into a level that the hole pulls down, so every functional's value may include some or all of that transfer. Its values, but for PBEsol's, are from a second start, which stops sooner, with less transfer of electrons, and where a transfer is real the first may be the better.", "r²SCAN": -3.4, "HSE06": -3.39, "PBEsol": -3.42}, {"member": "α-cristobalite SiO₂(101) with 4.9 single silanols per nm²", "note": "1s of F in BrF3 (which has no bond to the surface), bonded to Br; the mean of 2 at -1.20 and 1 at -1.73 in r²SCAN; counted from free BrF3's F bonded to Br (the mean of 2 such atoms, at 691.93 eV in r²SCAN) and free BrF3's F bonded to Br (the one at 693.90 eV in r²SCAN, 1.74 Å from its heavy neighbour); its own record has a doubt; its sort is unchecked against measurements. At least one line's energy was slow to settle, probably as electrons drifted into a level that the hole pulls down, so every functional's value may include some or all of that transfer. At least one line's values, but for PBEsol's, are from a second start, which stops sooner, with less transfer of electrons, and where a transfer is real the first may be the better.", "r²SCAN": -1.38, "HSE06": -1.34, "PBEsol": -1.42}], "agreement": {"margin": 0.1, "all methods": {"on_each_member's_sign": {"agree": 2, "disagree": 0}, "on_each_pair's_order": {"agree": 1, "disagree": 0}}, "HSE06 against r²SCAN": {"on_each_member's_sign": {"agree": 2, "disagree": 0}, "on_each_pair's_order": {"agree": 1, "disagree": 0}, "mean_difference": 0.025, "mean_absolute_difference_as_percent_of_the_mean_size": 1.0, "mean_absolute_difference_in_changes_between_members_as_percent_of_their_mean_size": 1.5}, "PBEsol against r²SCAN": {"on_each_member's_sign": {"agree": 2, "disagree": 0}, "on_each_pair's_order": {"agree": 1, "disagree": 0}, "mean_difference": -0.03, "mean_absolute_difference_as_percent_of_the_mean_size": 1.3, "mean_absolute_difference_in_changes_between_members_as_percent_of_their_mean_size": 1.0}}}]}